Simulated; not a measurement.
{"formula": "La2Rh4SnP3", "space_group": "P-4m2", "property": "electric field gradients and quadrupole couplings", "method": {"name": "r²SCAN", "program": "dft", "known_error": "In our tests on 74 crystals, 83 quadrupole couplings of various elements lay typically 10% from the measured ones, and within 25% four times in five, though small ones can be far off."}, "notes": ["The gradients are for atoms at rest. Vzz is the tensor's principal value of largest size. A coupling is the size of eQVzz/h, for the isotope's tabulated quadrupole moment Q (Stone, IAEA, INDC(NDS)-0833, 2021). A site's number counts its element's sites in the structure's order.", "Spin–orbit coupling is left out, which can move the gradients at and beside Sn. In our tests it moved some heavy elements' by next to nothing, and Bi's in Bi₂Se₃ by over half."], "caution": "Some of these results are doubtful; see the notes after them.", "values": {"sites": {"La": {"Vzz_1e21_V_per_m2": 6.4, "asymmetry": 0.96, "Vzz_axis": "along c", "isotope": "139La", "quadrupole_coupling_size_MHz": 31.9, "highest_NQR_line_MHz": 6.16}, "Rh1": {"Vzz_1e21_V_per_m2": -4.03, "asymmetry": 0.0}, "Rh2": {"Vzz_1e21_V_per_m2": -4.3, "asymmetry": 0.0}, "Rh3": {"Vzz_1e21_V_per_m2": -4.86, "asymmetry": 0.18}, "Sn": {"Vzz_1e21_V_per_m2": -21.8, "asymmetry": 0.0}, "P1": {"Vzz_1e21_V_per_m2": -3.41, "asymmetry": 0.0}, "P2": {"Vzz_1e21_V_per_m2": -1.81, "asymmetry": 0.39}}}, "structure": {"cell": {"a": 4.158, "c": 10.419}, "sites": [["La", "2g", 0, 0.5, 0.2407], ["Rh", "1a", 0, 0, 0], ["Rh", "1b", 0.5, 0.5, 0], ["Rh", "2g", 0, 0.5, 0.6488], ["Sn", "1c", 0.5, 0.5, 0.5], ["P", "1d", 0, 0, 0.5], ["P", "2g", 0, 0.5, 0.8724]], "relaxed_in": "r²SCAN", "starting_structure": "a calculated one from the Alexandria database"}, "ground_state": {"method": "r²SCAN", "program": "dft", "energy_above_hull_meV_per_atom": 113, "magnetic_order": "none"}, "notes_on_the_results": {"notes": ["At Rh1, Rh2, Rh3, Sn, P1 and P2, a coarser mesh of k-points may change the gradient by up to a quarter, or by 0.04 × 10²¹ V/m² where it is small.", "Where the asymmetry is near 1, Vzz's sign and axis say little."]}, "run_times": {"this_property": ["r²SCAN single point with electric field gradients (10 atoms, 2,250 k-points): 49 s on 16 vCPUs (Intel Xeon).", "r²SCAN single point with electric field gradients (10 atoms, 1,014 k-points): 52 s on 4 vCPUs (Intel Xeon).", "Together these used 17 vCPU-minutes."]}}